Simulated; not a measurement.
{"formula": "Eu2Zn(BO3)2", "space_group": "C2/m", "property": "electric field gradients and quadrupole couplings", "method": {"name": "r²SCAN", "program": "dft", "known_error": "In our tests on 74 crystals, none a known magnet or with a U, 83 quadrupole couplings lay typically 10% from the measured ones, but small ones can be far off, and in four salts with nearly degenerate d orbitals Fe's Mössbauer splittings were mostly 1.6 to 3 times too large."}, "notes": ["The gradients are for atoms at rest. Vzz is the tensor's principal value of largest size. A coupling is the size of eQVzz/h, for the isotope's tabulated quadrupole moment Q (Stone, IAEA, INDC(NDS)-0833, 2021). A site's number counts its element's sites in the structure's order.", "Spin–orbit coupling is left out, which can move the gradients at and beside Eu. In our tests it moved some heavy elements' by next to nothing, and Bi's in Bi₂Se₃ by over half.", "We haven't compared a gradient at Eu with measurement, so the known error doesn't cover it.", "The gradients are those of the magnetic state, whose order, uneven filling of the orbitals or slight distortion can give a site a gradient or an asymmetry that the structure's symmetry forbids. Where it makes a site's atoms differ, the largest is given. An NQR line leaves out the hyperfine field of that order, which would split it.", "The remaining notes are on the crystal's structure and ground state.", "r²SCAN can make the volume of a compound of divalent Eu 5% too small.", "r²SCAN puts europium's filled 4f states too high, so the real gap may be much wider than r²SCAN's.", "r²SCAN can choose the wrong magnetic order, or give one to a crystal that really has none."], "caution": "The crystal's structure or ground state is in some doubt; see the notes after the results.", "structure": {"cell": {"a": 9.147, "b": 5.111, "c": 6.065, "beta": 118.06}, "sites": [["Eu", "4i", 0.2064, 0, 0.6834], ["Zn", "2a", 0, 0, 0], ["B", "4i", 0.4433, 0, 0.2348], ["O", "4i", 0.2772, 0, 0.1607], ["O", "8j", 0.0308, 0.2675, 0.2734]], "relaxed_in": "r²SCAN", "starting_structure": "a calculated one from the Open Quantum Materials Database"}, "values": {"sites": {"Eu": {"Vzz_1e21_V_per_m2": 8.35, "asymmetry": 0.33, "isotope": "151Eu", "quadrupole_coupling_size_MHz": 182, "highest_NQR_line_MHz": 53.5}, "Zn": {"Vzz_1e21_V_per_m2": 6.54, "asymmetry": 0.28, "isotope": "67Zn", "quadrupole_coupling_size_MHz": 19.3, "highest_NQR_line_MHz": 5.7}, "B": {"Vzz_1e21_V_per_m2": 2.62, "asymmetry": 0.1, "Vzz_axis": "at 89° to its shortest bond (to O)", "isotope": "11B", "quadrupole_coupling_size_MHz": 2.57, "highest_NQR_line_MHz": 1.29}, "O1": {"Vzz_1e21_V_per_m2": -6.76, "asymmetry": 0.75, "isotope": "17O", "quadrupole_coupling_size_MHz": 4.18, "highest_NQR_line_MHz": 1.15}, "O2": {"Vzz_1e21_V_per_m2": -6.22, "asymmetry": 0.66, "isotope": "17O", "quadrupole_coupling_size_MHz": 3.85, "highest_NQR_line_MHz": 1.08}}}, "ground_state": {"method": "r²SCAN", "program": "dft", "energy_above_hull_meV_per_atom": 73, "magnetic_order": "ferromagnetic"}, "notes_on_the_results": {"notes": ["By Löwdin's projections, B's p orbital along the axis of Vzz holds 0.55 electrons, and the two across it 0.65 each on average. These counts move charge from anions to cations, so they compare only between sites with like neighbours, and to about 0.03 electron. In our tests an imbalance of under 0.2 electron followed the gradient poorly.", "The remaining notes are on the crystal's structure and ground state.", "Going by its formulas, the lowest mixture of competing phases holds more trivalent Eu than the crystal does. r²SCAN binds that ion too weakly, and so puts the crystal too low against that mixture."]}, "run_times": {"this_property": ["r²SCAN single point with electric field gradients (11 atoms, 360 k-points, spin-polarised): 18 s on 16 vCPUs (Intel Xeon).", "r²SCAN single point (11 atoms, 360 k-points, spin-polarised): 26 s on 16 vCPUs (Intel Xeon).", "Together these used 12 vCPU-minutes."]}}